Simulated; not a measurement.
{"formula": "YOF", "space_group": "R-3m", "property": "core-level shift in X-ray photoemission", "of": {"line": "F 1s", "reference": "LiF, in space group 225"}, "method": {"name": "r²SCAN without spin–orbit coupling, with a core electron taken out of one atom in a supercell of 96 atoms, and the valence electrons relaxed (ΔSCF). Our own script subtracts the reference crystal's result", "program": "VASP 6.6.1, with our DFT code and pydefect 0.10.1 for a charged supercell's images", "known_error": "We have set no line of F against a measurement. Counted from the valence band's top, O's line in four ionic oxides came out 1.1 to 1.4 eV too high in our tests, and any such error in the reference's line makes this shift too low, unless this crystal shares it."}, "notes": ["The hole leaves the supercell charged. The screening part includes a correction of +0.58 eV for its periodic images, with the electrons' permittivity of 3.1 to 3.3 that our DFT code gives in r²SCAN.", "Counted from the valence band's top, as the known error's measurements of such crystals are too, a shift tells as much of that top as of the atom's charge. Counted from the Fermi level, as most spectra are, the line would lie higher by up to that top's real distance from the conduction band. The top is r²SCAN's, whose error differs between kinds of state, so a small shift between two crystals with unlike tops may be the functional's.", "The reference is counted from its valence band's top, so the shift is higher than it would be from its Fermi level, by up to its gap. The reference's hole is corrected for its periodic images, and that is subtracted with it.", "A positive shift is a higher binding energy than the reference's. The initial-state part is from the level's depth in the ground state, and the screening part is positive where the hole is screened less well than in the reference. Satellites, vibrations and surfaces are left out.", "The level's depth is from the crystal's own cell, and the screening part from two runs of the supercell with the same settings, with the hole and without. There the hole's atom is a species of its own, and the others may have softer PAW files.", "The reference was calculated at its measured structure.", "The remaining notes are on the crystal's structure and ground state.", "The gap in r²SCAN is typically 20 to 30% too narrow, by our tests."], "values": {"binding_energy_shift_eV": 1.48, "initial_state_part_eV": 2.66, "screening_part_eV": -1.17, "counted_from": "the valence band's top", "reference_counted_from": "the valence band's top"}, "structure": {"cell": {"a": 3.797, "c": 18.905}, "sites": [["Y", "6c", 0, 0, 0.2415], ["O", "6c", 0, 0, 0.1213], ["F", "6c", 0, 0, 0.3696]], "relaxed_in": "r²SCAN", "starting_structure": "a measured one from the Crystallography Open Database"}, "ground_state": {"method": "r²SCAN", "program": "our DFT code", "energy_above_hull_meV_per_atom": 0, "magnetic_order": "none"}, "notes_on_the_results": {"notes": ["Only the shift is given, since we have no measured line of the reference to set a scale."]}, "run_times": {"this_property": ["Our DFT code, r²SCAN DFPT permittivity and Born charges with their ground state, 2 runs: 10 s (6 atoms, 108 k-points, 108-point k-mesh for the density and further k-points of its own for the field's response) and 19 s (2 atoms, 8×8×8 k-mesh, 8×8×8 k-mesh for the density and further k-points of its own for the field's response) on 4 vCPUs.", "pydefect, image-charge correction, 2 runs: 1 to 2 s each on 4 vCPUs (AMD EPYC).", "Its runs, timed or not, include those on its reference."]}}